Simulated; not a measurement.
{"formula": "Mg2Si2As3P", "space_group": "C2", "property": "point defect", "of": {"defect": "Mg vacancy"}, "method": {"name": "HSE06 supercell at one k-point, with the atoms held where r²SCAN left them after a search in PBEsol, and corrected for its size", "program": "VASP 6.6.1, with our DFT code for the band gap and the permittivities, and pydefect 0.10.1 for the correction"}, "notes": ["Charges from +2 to −2 were calculated, in a supercell of 48 atoms whose images lie 10.7 Å apart. There, at one mean-value k-point, away from Γ, VASP relaxed 34 defect structures with PBEsol, and then, with r²SCAN, the best at each charge that the defect held. A relaxation stops, often at its first step in the second functional, once it is predicted to gain under 4 meV more in the first or 8 meV in the second, and that gain is counted. One that runs out of steps may have up to 50 meV left. The size correction (after Kumagai and Oba) uses a static permittivity of 10.6 to 10.9 by axis.", "The remaining notes are on the crystal's structure and ground state.", "The gap in r²SCAN is typically 20 to 30% too narrow, by our tests."], "caution": "Some of these results are doubtful; see the notes after them.", "values": {"host_band_gap_eV": 1.84, "stable_charges": [2, 1, 0, -1, -2], "further_charges_may_be_stable": true, "transition_levels": [{"charges": "+2/+1", "above_valence_band_eV": 0.14, "below_conduction_band_eV": 1.69}, {"charges": "+1/0", "above_valence_band_eV": 0.22, "below_conduction_band_eV": 1.62}, {"charges": "0/-1", "above_valence_band_eV": 0.42, "below_conduction_band_eV": 1.41}, {"charges": "-1/-2", "above_valence_band_eV": 0.83, "below_conduction_band_eV": 1.01}]}, "structure": {"cell": {"a": 12.021, "b": 5.885, "c": 5.848, "beta": 118.53}, "sites": [["Mg", "4c", 0.1212, 0, 0.8647], ["Si", "4c", 0.123, 0.4879, 0.3784], ["As", "2a", 0, 0.7034, 0], ["As", "4c", 0.2501, 0.7409, 0.7149], ["P", "2b", 0, 0.2853, 0.5]], "relaxed_in": "r²SCAN", "starting_structure": "a calculated one from the Open Quantum Materials Database"}, "ground_state": {"method": "r²SCAN", "program": "our DFT code", "energy_above_hull_meV_per_atom": 2, "magnetic_order": "none"}, "notes_on_the_results": {"notes": ["VASP then ran HSE06 on five of the defect's structures and on the perfect cell, with the atoms held. Those are the states that were stable in r²SCAN or might become so, and the hybrid hasn't tested any other charge. The valence-band top is the perfect cell's highest level, moved by r²SCAN's step from its k-point to the true top, and the gap of 1.8 eV is HSE06's by our DFT code.", "As the Fermi level rises through the gap, the defect's charge goes from +2 to +1, then 0, then −1, then −2. (+2/+1) lies 0.14 eV above the valence-band top and 1.69 eV below the conduction-band bottom. (+1/0) lies 0.22 eV above the valence-band top and 1.62 eV below the conduction-band bottom. (0/−1) lies 0.42 eV above the valence-band top and 1.41 eV below the conduction-band bottom. (−1/−2) lies 0.83 eV above the valence-band top and 1.01 eV below the conduction-band bottom.", "Counting from the valence-band top, the study from r²SCAN's energies, in the same gap, has (+2/0) at 0.20 eV; (0/−1) at 0.52 eV; (−1/−2) at 0.64 eV.", "At a charge of −2, its nearest P (at first 2.55 Å away) moves about 0.15 Å inwards, and its 3 nearest As (at first 2.61 Å away) move about 0.2 Å inwards. At a charge of −1, with one unpaired electron and 61% of the atoms' spin on two As, its nearest P (at first 2.55 Å away) moves about 0.15 Å inwards, and its 3 nearest As (at first 2.61 Å away) move about 0.2 Å inwards. At a charge of 0, one As atom nearby moves 1.1 Å towards the site, and then has 1 Si at 2.41 Å, 1 As at 2.54 Å and 1 Mg at 2.65 Å. At a charge of +1, with one unpaired electron and 52% of the atoms' spin on one P, one As atom nearby moves 1.1 Å towards the site, and then has 1 Si at 2.43 Å, 1 As at 2.54 Å and 1 Mg at 2.68 Å. At a charge of +2, one As atom nearby moves 2.5 Å, into the empty site, and then has 2 As at 2.49 to 2.60 Å and 1 P at 2.50 Å.", "At a charge of +2 at least one starting structure didn't settle, or rearranged the whole cell, and is left out. At a charge of 0 or above, the vacancy's holes can bond the anions around it in many ways. So further starting structures brought those anions together, or moved one towards the empty site. The most promising new structures, if any, were also relaxed in r²SCAN, and count where it finds them clearly lower. A still lower one isn't ruled out. That near the valence-band top, and at so high a charge, (+2/+1) may not lie in the gap at all, given the error of the correction for the cell's size.", "At a charge of +2 it has in effect become As on Mg's site beside a vacancy of As. No barrier to that change was calculated, so a plain vacancy may persist, with other levels. Only the nearest neighbours are listed, so longer bonds may be left out.", "The study in r²SCAN has these doubts, which the hybrid hasn't tested. With the Fermi level at the valence-band top, Si on Mg's site and a distant vacancy of Si together cost 1.3 eV less, so there this vacancy may turn into such a pair.", "The charges +1 and 0 are stable by 0.10 eV at most, which is within this method's error, so they may not all be stable."], "on_the_method": {"known_error": "This sort of defect wasn't checked systematically, but donors' levels deeper than 0.1 eV were 0.3 eV from measured ones on average, and anion vacancies' 0.5 eV."}}, "run_times": {"this_property": ["Our DFT code, r²SCAN single point (8 atoms, 60 k-points): 12 s on 4 vCPUs (Intel Xeon Platinum 8259CL).", "Our DFT code, HSE06 single point with band energies (8 atoms, 60 k-points, bands at 4 k-points): 65 s on 16 vCPUs (AMD EPYC).", "Our DFT code, r²SCAN single point with band energies (8 atoms, 5×5×5 k-mesh, bands at 4 k-points): 11 s on 4 vCPUs (AMD EPYC).", "Our DFT code, r²SCAN DFPT Γ-point phonons, permittivity and Born charges with their ground state (8 atoms, 75 k-points, further k-points of its own for the field's response): 75 s on 4 vCPUs (Intel Xeon 6975P-C).", "pydefect, finite-size charge corrections, 32 runs: 2 to 3 s each on 4 vCPUs (AMD EPYC), summing to 70 s.", "Its runs, timed or not, include those on the perfect crystal, and the semilocal search for the defect's structures."]}}